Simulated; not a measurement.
{"property": "capture of carriers at a defect's level", "host": "monoclinic HfO₂", "formula": "HfO2", "space_group": "P2_1/c", "defect": "S on a site of O next to Ta on a site of Hf", "symbol": "S_O–Ta_Hf", "level": "(+3/+2)", "lies_on": "site 2 of O's 2 kinds (3 Hf at a mean 2.08 Å in the crystal)", "series": ["Capture at the levels of S_O–Ta_Hf in monoclinic HfO₂", "Capture at the (+3/+2) level of S_O in monoclinic HfO₂, alone and with a neighbouring defect", "Capture at the (+3/+2) level of Ta_Hf in monoclinic HfO₂, alone and with a neighbouring defect"], "method": "Every value is calculated by DFT, and not measured, in our plane-wave PAW DFT code. Each is under its method's name: the screened hybrid HSE06; DD-r²SCAN, which is r²SCAN with a share of 1/ε∞ = 0.22 of unscreened exact exchange; the middle-range hybrid HISS; or plain r²SCAN, whose gap is too narrow. The cell has 144 sites, on r²SCAN's lattice, with one mean-value k-point and smooth cutoffs centred on 510 eV (HSE06 and HISS) and 540 eV (DD-r²SCAN and r²SCAN). Each charge's start came from a search of many sites, shapes and spins in r²SCAN and HSE06, on an earlier build. HSE06 relaxed those starts. To find two states that a downhill path joins, one charge's structure is then given the other charge and relaxed. Each method relaxed both states at those spins, and followed each along the line through the minima, with closed shells kept unpolarised. Lower electronic states were searched for at both minima's structures, and not at the other points. The points take a looser SCF tolerance than the default, which moved a test's energy by under 0.2 meV. Where the carrier leaves its orbital on the defect, the difference of the two curves is extended as a straight line. Levels have Kumagai and Oba's correction (Phys. Rev. B 89, 195205), and count from that method's own band edges. The ions beyond the cell are added, as a second vibration that a point charge displaces, to the relaxation energies, Huang–Rhys factors, light, barriers and cross-sections. Cross-sections follow Alkauskas, Yan and Van de Walle (Phys. Rev. B 90, 075202), on each method's anharmonic curves. All take HSE06's electron–phonon coupling with the bands within 26 meV of the edge, uncorrected for the cell's charge, and a point charge's Sommerfeld factor at HSE06's harmonic mean mass. That analysis is by our own code. There is no spin–orbit coupling, dispersion term, vibrational entropy or narrowing of the gap by vibrations.", "lab_check": {"result": "This kind missed most of the marks that were set before it was compared with measurements. Only its levels passed. The figures are HSE06's, mostly for Si, Ge and GaN, and no gate oxide or silicon nitride was checked.", "levels": "Passed in HSE06 and DD-r²SCAN, and missed in the other two. 55 of 57 were found, and missed by 0.13 eV on average (10% of the gap), and by up to 0.67. DD-r²SCAN's missed by 0.13, HISS's by 0.18 and r²SCAN's by 0.28. Differences within a host missed by 0.14 eV, which is 90% of their mean size, though those over 0.2 eV had the right sign in 93% of pairs. The only three in oxides (Ga₂O₃ and ZnO) were all about 0.4 eV too shallow (34 to 71% of their depth). HSE06's gaps of GaN and AlN are 8% too narrow, and the other hybrids' 5 to 16% too wide. Oxides' gaps may be further off.", "relaxation_energies": "Missed. 20 were too large by 0.17 eV on average (53% of the measured mean), as an offset and not a factor, and the other hybrids' were larger still. In GaN about 0.07 eV of that comes from how the measured ones are defined. Changes within a host were good to 28%, and those over 0.1 eV had the right sign in 96% of pairs. Ten phonon energies were 37% too low, largely as they leave out the ions beyond the cell.", "light": "Missed. All 16 energies were too low, by 0.45 eV on average (17%; DD-r²SCAN's missed by 12% and HISS's by 11%) and by up to 1.3 in ZnO, though changes over 0.2 eV within a host all had the right sign. Ten widths in GaN were within 11% on average, but their order was unreliable.", "cross_sections": "Missed badly. 30 of 44 got a value. The 16 that release under three times their relaxation energy were off by a median factor of 10, and by up to 10⁵. The other 14 were off by a median factor of about 6,000, and by up to 10¹⁰ or more, nearly all too low, as were all 7 at attractive centres.", "barriers": "Missed. The cross-sections' own had a value for only 11, which missed by 0.02 eV on average, or as much as their size. Of the 16 classical barriers on the curves, 8 were under 0.1 eV, and the rest were 0.12 to 2.3 eV. So a high barrier or a small cross-section here doesn't show that the real capture is slow."}, "known_error": "A random sample, of 69 levels of 25 defects, was repeated in HSE06 in a cell about twice as large, at one k-point. In gaps over 2 eV the levels moved by 0.3% of the gap on average, the relaxation energies by 1.5% of their mean and the barriers by 5% of theirs. In narrower gaps those were 1.3%, 7% and 27%, the last mostly in a few cases. Cross-sections typically moved under twofold, but at worst by over 10⁵ (in Ge). By the later, fuller set of those repeats, about one in nine distances between the minima, and one in seven Huang–Rhys factors, moved by 10% or more. Searching 26 crossings in all coordinates changed their barriers by about 20% of their mean, and lowered 5 by over 0.1 eV. In a small cell, VASP's HSE06 repeated 172 sums of the two relaxation energies to 0.3% of their mean in the wider gaps, and to 0.5% in the narrower. In one more it ended in another electronic state, and was 55% higher. A barrier that rests on an extended curve is rough. Searching 61 defects again, with three times the random moves, found a lower state at 7 of their 183 stable charges (4%).", "definitions": "Q is the mass-weighted distance along the straight line from the higher charge's minimum (x = 0) to the lower's (x = 1). A charge's relaxation energy is its energy at the other's structure above its own minimum. Its phonon energy is from the cell's curvature along Q about that minimum, and its Huang–Rhys factor counts the phonons in its relaxation. A barrier on the curves is the least classical energy at which the two states meet, with the carrier at its band's edge. Tunnelling or a crossing off the line can make a real activation energy far lower, and a repulsive centre's field adds to it. Marcus's is (released − λ)²/4λ, for the mean relaxation energy λ, where the two are within twofold. A capture is inverted if it releases more than the final charge's relaxation energy. Light's energies are vertical ones, between the level and that band's edge. They're given where they lie in the gap and both charges keep the carrier on the defect, and don't show that it glows. A width is at half height, for a Gaussian. It takes one vibration along the line for all those in the cell, and so is narrower than they would give wherever soft and stiff ones both take part. A cross-section is for direct capture by many phonons alone, into one final structure, and is the coefficient over √(3kT/m), with the density-of-states mass. It leaves out capture through excited or hydrogen-like states, other vibrations, Auger capture and light, so a real one can be far larger. The carrier is taken to be in its band, though many oxides trap holes by themselves. A host's atom between the sites, with an empty site beside it, has sometimes just swung aside by about 1 Å, with its bonds whole. A small v is a vacancy.", "notes_with_values_in_HSE06_unless_they_name_another_method": ["In this host HSE06 traps a hole with no defect, about 0.11 eV from its band's edge. So a defect binds one only by as much as its level is deeper than that.", "Some of these results are doubtful; see the notes after them."], "band_gap_eV": {"HSE06": 5.72, "DD-r²SCAN": 6.58, "HISS": 6.58, "r²SCAN": 4.59}, "level_above_valence_band_eV": {"HSE06": 2.29, "DD-r²SCAN": 2.63, "HISS": 2.89, "r²SCAN": 1.33}, "distance_between_the_minima_u½Å": {"HSE06": 4.03, "DD-r²SCAN": 4.05, "HISS": 4.02, "r²SCAN": 4.33}, "longest_move_of_an_atom_Å": {"HSE06": 0.44, "DD-r²SCAN": 0.45, "HISS": 0.45, "r²SCAN": 0.48}, "part_of_each_relaxation_energy_from_ions_beyond_the_cell_eV": 0.28, "states": [{"charge": 3, "net_spin_μB": 0, "structure_in_HSE06": "One S lies between the sites, with 1 O at 1.68 Å, 1 Ta at 2.47 Å and 2 Hf at 2.49 to 2.68 Å. One Ta lies 0.30 Å from a 7-fold site of Hf, with 6 O at 1.98 to 2.10 Å and 1 S at 2.47 Å. A 3-fold site of O is empty, 1.25 Å from the S and 2.34 Å from the Ta. Those two atoms are 2.47 Å apart.", "relaxation_energy_eV": {"HSE06": 2.38, "DD-r²SCAN": 2.48, "HISS": 2.75, "r²SCAN": 1.94}, "phonon_energy_meV": {"HSE06": 54, "DD-r²SCAN": 54, "HISS": 57, "r²SCAN": 50}, "Huang_Rhys_factor": {"HSE06": 43.0, "DD-r²SCAN": 44.0, "HISS": 46.0, "r²SCAN": 37.0}}, {"charge": 2, "net_spin_μB": 1, "structure_in_HSE06": "One S lies 0.95 Å from a 3-fold site of O, with 8 O at 2.36 to 2.91 Å, 1 Ta at 2.39 Å and 3 Hf at 2.45 to 2.86 Å. One Ta lies 0.30 Å from a 7-fold site of Hf, with 6 O at 1.98 to 2.11 Å and 1 S at 2.39 Å. Those two atoms are 2.39 Å apart. Only an atom's twelve nearest neighbours are counted, and others may be as near as the last.", "relaxation_energy_eV": {"HSE06": 1.87, "DD-r²SCAN": 1.98, "HISS": 1.95, "r²SCAN": 1.92}, "phonon_energy_meV": {"HSE06": 27, "DD-r²SCAN": 28, "HISS": 28, "r²SCAN": 24}, "Huang_Rhys_factor": {"HSE06": 62.0, "DD-r²SCAN": 65.0, "HISS": 63.0, "r²SCAN": 71.0}}], "electron_capture": {"reaction": "S_O–Ta_Hf(+3) + e⁻ → S_O–Ta_Hf(+2)", "centre": "attractive", "energy_released_eV": {"HSE06": 3.43, "DD-r²SCAN": 3.95, "HISS": 3.68, "r²SCAN": 3.26}, "barrier_rests_on_an_extended_curve_in": "HISS", "barrier_on_the_curves_eV": {"DD-r²SCAN": "not found, as too few points count"}, "Marcus's_barrier_eV": {"HSE06": 0.2, "DD-r²SCAN": 0.33, "HISS": 0.19, "r²SCAN": 0.23}, "emitted_light_eV": {"HSE06": 1.56, "DD-r²SCAN": 1.97, "HISS": 1.74, "r²SCAN": 1.34}, "its_width_at_0_K_eV": {"HSE06": 0.45, "DD-r²SCAN": 0.45, "r²SCAN": 0.48}, "absorbed_light_that_frees_the_carrier_eV": {"DD-r²SCAN": 6.43, "HISS": 6.43}, "doubts_on_the_cross_section": "An attractive centre often captures much faster through its hydrogen-like states.", "direct_multiphonon_cross_section_at_300_K_cm²": {"HSE06": 3.1e-23, "HISS": 6.7e-19, "r²SCAN": 6.3e-21}, "its_range_among_the_hybrids_in_decades": 4.3, "in_HSE06": {"coupling_eV_per_u½Å": 0.002, "coupling_taken_at": "S_O–Ta_Hf(+2)", "Sommerfeld_factor_at_300_K": 31.0, "coefficient_at_300_K_cm³_per_s": 2.9e-16, "cross_section_cm²": {"150 K": 2.8e-23, "450 K": 7.9e-23}, "its_activation_energy_near_300_K_eV": 0.04}}, "hole_capture": {"reaction": "S_O–Ta_Hf(+2) + h⁺ → S_O–Ta_Hf(+3)", "centre": "repulsive", "energy_released_eV": {"HSE06": 2.29, "DD-r²SCAN": 2.63, "HISS": 2.89, "r²SCAN": 1.33}, "barrier_on_the_curves_eV": {"HSE06": 0.0, "DD-r²SCAN": 0.0, "HISS": 0.0}, "Marcus's_barrier_eV": {"HSE06": 0.0, "DD-r²SCAN": 0.02, "HISS": 0.03, "r²SCAN": 0.05}, "emitted_light_eV": {"DD-r²SCAN": 0.15, "HISS": 0.14}, "absorbed_light_that_frees_the_carrier_eV": {"HSE06": 4.16, "DD-r²SCAN": 4.61, "HISS": 4.84, "r²SCAN": 3.25}, "doubts_on_the_cross_section": "A point charge overstates the repulsion of so heavy or weakly screened a carrier.", "direct_multiphonon_cross_section_at_300_K_cm²": {"HSE06": 2.3e-19, "DD-r²SCAN": 2.5e-19, "HISS": 2.2e-19, "r²SCAN": 7.8e-21}, "its_range_among_the_hybrids_in_decades": 0.1, "in_HSE06": {"coupling_eV_per_u½Å": 0.026, "coupling_taken_at": "S_O–Ta_Hf(+3)", "Sommerfeld_factor_at_300_K": 6.9e-06, "coefficient_at_300_K_cm³_per_s": 1.5e-12, "cross_section_cm²": {"150 K": 7.7e-21, "450 K": 1.1e-18}, "its_activation_energy_near_300_K_eV": 0.11}}, "agreement_between_methods": {"the_level_lies": {"in the gap's lower half": "HSE06, DD-r²SCAN, HISS and r²SCAN"}, "the_lower_barrier_on_the_curves_is": {"the hole's": "HSE06, HISS and r²SCAN"}, "the_electron's_capture_is": {"inverted": "HSE06, DD-r²SCAN, HISS and r²SCAN"}, "the_hole's_capture_is": {"not inverted": "HSE06 and r²SCAN", "inverted": "DD-r²SCAN and HISS"}, "range_of_λ_among_the_hybrids_as_percent_of_its_mean": 10}, "atoms_in_HSE06": {"orbital_that_takes_the_carrier": "By Löwdin's projections at x = 0.5 and one k-point, which can make like atoms differ, it has 44% on S1 (mostly p), 25% on O1 (mostly p) and 5% on Ta1 (mostly d), and 2% on the half of the atoms that is furthest from the defect.", "bonds_and_near_distances_that_change_most_Å_from_+3_to_+2": ["O1–S1 1.677 → 2.356", "Hf1–S1 3.245 → 2.858", "Hf3–S1 2.675 → 2.851", "Hf4–S1 3.340 → 3.504", "Hf3–O1 2.242 → 2.096", "O10–Hf3 2.105 → 2.215"], "columns": "atom | place at x = 0, in Å from the defect's middle | move to x = 1, in Å | moments at x = 0 and 1, in μB | Bader charges likewise", "nearest_atoms": ["S1 | -0.79 -0.14 0.68 | -0.03 0.03 -0.35 | 0.00 0.48 | -0.04 -0.72", "Ta1 | 1.39 0.66 -0.17 | -0.01 0.02 -0.01 | 0.00 0.01 | 3.01 3.00", "O1 | -0.87 -1.25 1.93 | -0.23 -0.28 0.25 | 0.00 0.26 | -1.26 -1.22", "O2 | 2.73 1.71 -1.18 | 0.01 0.01 -0.01 | 0.00 0.00 | -1.35 -1.36", "O3 | 2.31 1.59 1.37 | 0.01 0.01 0.00 | 0.00 0.00 | -1.36 -1.36", "O4 | 1.82 -0.84 1.13 | -0.02 0.02 0.00 | 0.00 0.02 | -1.35 -1.36", "O5 | 0.39 1.06 -1.90 | 0.04 0.07 -0.08 | 0.00 0.03 | -1.34 -1.34", "O6 | 0.16 2.19 0.37 | 0.04 0.05 -0.01 | 0.00 0.02 | -1.31 -1.31", "O7 | 2.15 -0.89 -1.37 | 0.00 0.00 0.00 | 0.00 0.00 | -1.38 -1.38", "Hf1 | -1.40 0.17 -2.50 | 0.02 0.00 0.04 | 0.00 0.04 | 2.76 2.74", "Hf2 | -1.94 -2.29 0.20 | 0.00 0.01 0.07 | 0.00 0.03 | 2.68 2.69", "O8 | -2.75 -1.05 -1.41 | -0.05 0.00 -0.01 | 0.00 0.01 | -1.41 -1.41", "Hf3 | -2.29 0.23 2.86 | 0.07 -0.08 -0.06 | 0.00 0.00 | 2.76 2.77", "O9 | -0.20 -1.37 -3.04 | 0.01 0.01 0.00 | 0.00 0.00 | -1.36 -1.36", "Hf4 | 0.79 -2.54 2.38 | -0.10 0.03 0.01 | 0.00 0.01 | 2.76 2.77", "O10 | -3.29 1.66 4.03 | 0.01 0.00 -0.02 | 0.00 0.00 | -1.40 -1.40"]}, "curves_in_HSE06": {"columns": "x | Q in u½Å | the cell's energy in eV above its own minimum, of S_O–Ta_Hf(+3) | of S_O–Ta_Hf(+2). Brackets mark a point that the curve leaves out, as one charge's electrons are changing their state there or before it, and a dash one that wasn't obtained.", "points": ["-0.52 | -2.09 | 2.664 | (4.898)", "-0.41 | -1.66 | 1.450 | (3.590)", "-0.29 | -1.18 | 0.632 | 2.660", "-0.20 | -0.79 | 0.256 | 2.179", "0.00 | 0.00 | 0.000 | 1.589", "0.25 | 1.01 | 0.259 | 0.982", "0.50 | 2.02 | 0.816 | 0.427", "0.75 | 3.02 | 1.465 | 0.099", "1.00 | 4.03 | 2.100 | 0.000", "1.29 | 5.20 | 2.759 | 0.109", "1.70 | 6.85 | (3.538) | 0.550", "2.15 | 8.68 | – | 1.520", "2.46 | 9.92 | – | 2.674"]}, "host_crystal": {"primitive_cell_Å": ["5.1136 0.0000 -0.0068", "0.0000 5.1816 0.0000", "-0.8647 0.0000 5.2237"], "supercell_matrix": [[-1, 2, -1], [1, 2, 1], [2, -1, -1]], "nearest_image_Å": 12.4, "means_over_directions_in_r²SCAN": {"optical_permittivity": 4.55, "static_permittivity": 17.6, "mean_longitudinal_optical_phonon_meV": 83}, "masses_of_one_band_and_valley_in_HSE06": {"electron": {"density_of_states": 1.6, "harmonic_mean": 1.3}, "hole": {"density_of_states": 3.1, "harmonic_mean": 2.7}}}, "notes_on_the_results": {"notes_with_values_in_HSE06_unless_they_name_another_method": ["In S_O–Ta_Hf(+3), S has left its site.", "At the other charge's structure S_O–Ta_Hf(+3) has a lower electronic state than the one whose values are given: by 0.12 eV in DD-r²SCAN (net spin 0 μB) and 0.11 eV in HISS (net spin 0 μB).", "This S_O–Ta_Hf(+2) lies 0.05 eV above the lowest that was found at that charge. The level between the two charges' lowest states is at 2.23 eV from the valence band's edge.", "S_O–Ta_Hf(+2) is never the lowest charge (a negative U), by at least 0.48 eV: +3 and +1 are equal at 1.75 eV from the valence band's edge.", "In the search for starts this pair at +3 and +2 lay above its separated parts at every Fermi level, so there it isn't bound, and would last only while they can't move.", "In HSE06, DD-r²SCAN and r²SCAN the carrier moves to other atoms on the way to the conduction band, and the curves follow it. Its first orbital might give a lower barrier.", "In HISS the carrier changes its orbital on the defect between the minima. The curves keep to one orbital, so barriers beyond that change are less sure."]}, "run_times": ["HSE06 relaxation and search for lower electronic states in our DFT code, 3 runs (144 atoms): 33 to 49 s each on one H100.", "HSE06 in our DFT code: both charges' relaxations, the points of both curves, and the searches for lower electronic states (144 atoms): 328 s on one H100.", "HSE06 relaxation of the perfect supercell, and band edges in the primitive cell, in our DFT code (144 atoms): 19 s on one H200.", "HSE06 electron–phonon couplings with the band edges in our DFT code (144 atoms): 166 s on one H100.", "DD-r²SCAN in our DFT code: both charges' relaxations, the points of both curves, and the searches for lower electronic states (144 atoms): 391 s on one H100.", "DD-r²SCAN relaxation of the perfect supercell, and band edges in the primitive cell, in our DFT code (144 atoms): 17 s on one H200.", "HISS in our DFT code: both charges' relaxations, the points of both curves, and the searches for lower electronic states (144 atoms): 381 s on one H100.", "HISS relaxation of the perfect supercell, and band edges in the primitive cell, in our DFT code (144 atoms): 49 s on one H200.", "r²SCAN in our DFT code: both charges' relaxations, the points of both curves, and the searches for lower electronic states (144 atoms): 1,808 s on 32 vCPUs (AMD EPYC 9755).", "r²SCAN relaxation of the perfect supercell, and band edges in the primitive cell, in our DFT code (144 atoms): 20 s on 32 vCPUs (AMD EPYC)."]}